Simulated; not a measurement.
{"formula": "Pd2Si", "space_group": "P-62m", "property": "relaxed structure and ground state", "method": {"name": "OFR2", "program": "VASP 6.6.1", "in_general": "The crystal is relaxed with density functional theory in VASP, a plane-wave PAW code, using OFR2, a meta-GGA functional that takes the density's Laplacian in place of the orbitals' kinetic energy, with spin. DFT starts from a learned potential's guess (PET-MAD or PET-OMat) where that lies near the starting structure, and from the starting structure too where the guess goes far. A few collinear magnetic orders are tried wherever a moment survives, and the relaxation keeps the starting symmetry unless such an order lowers it. All this is at 0 K, for perfectly ordered crystals, without zero-point energy, spin–orbit coupling, a Hubbard U or long-range dispersion forces. VASP gives the energies, forces and stresses, and our own optimiser moves the atoms and the cell, with the stress corrected for the finite cutoff. In our tests 14 of 17 magnets with up to four atoms gave a result, for 4 to 38 core-hours each, and most larger ones hadn't after three hours on 16 CPUs. Its stress missed its energy's slope by enough to move the volumes of elemental H, Mn and Fe by 4 to 5%, and its forces on Zr were noisy by up to 0.08 eV/Å. Two elements that it doesn't take here converged in it to energies that seem too low by over 0.1 eV per atom, and a compound could do the same.", "caveats": ["In our tests this functional took one or more elements, which it isn't run on, to energies that seem too low by over 0.1 eV per atom. A compound could do the same."]}, "values": {"volume_Å3_per_atom": 13.97, "density_g_per_cm3": 9.55, "formation_energy_eV_per_atom": -0.679, "band_gap_eV": 0.0, "magnetic_order": "none"}, "structure": {"cell": {"a": 6.436, "c": 3.504}, "sites": [["Pd", "3f", 0.3935, 0, 0], ["Pd", "3g", 0.7352, 0, 0.5], ["Si", "1a", 0, 0, 0], ["Si", "2d", "1/3", "2/3", 0.5]], "relaxed_in": "OFR2", "starting_structure": "a measured one from the Crystallography Open Database", "before_relaxation": {"space_group": "P-62m", "cell": {"a": 6.496, "c": 3.433}, "sites": [["Pd", "3f", 0.3938, 0, 0], ["Pd", "3g", 0.7364, 0, 0.5], ["Si", "1a", 0, 0, 0], ["Si", "2d", "1/3", "2/3", 0.5]]}}, "measured": ["Measured at an unlisted temperature: a = 6.496 Å and c = 3.433 Å (Acta Chemica Scandinavica 20, 2381, 1966; COD 9017376). The relaxed volume is 0.2% larger. In the measured cell, the relaxed fractional coordinates put every atom within 0.01 Å of its measured place."], "notes_on_the_results": {"notes": ["Relaxed Pd₂Si: space group P-62m, 9 atoms in the primitive cell, 13.97 Å³ per atom, 9.55 g/cm³", "Neighbours: Pd1 has 5 Si (1 at 2.53 and 4 at 2.64 Å) and 6 Pd (2 at 2.81 and 4 at 2.84 Å). Pd2 has 4 Si (2 at 2.40 and 2 at 2.44 Å) and 8 Pd (2 at 2.81, 4 at 2.84 and 2 at 2.95 Å) [distorted cuboctahedron]. Si1 has 9 Pd (6 at 2.44 and 3 at 2.53 Å) [tricapped trigonal prism]. Si2 has 9 Pd (3 at 2.40 and 6 at 2.64 Å). The shortest Si–Si distance is 3.50 Å.", "Formation energy: −0.679 eV per atom, from fcc Pd (space group Fm-3m, ferromagnetic in OFR2, unlike the real metal) and Si (space group Fd-3m).", "Magnetism: no moments. No lower state came from starting with parallel spins.", "Band gap (OFR2): none, so it is a metal. Its electrons could fill whole bands, but these overlap the next by at least 1.64 eV. The density of states at the Fermi level, averaged over about 0.1 eV, is 0.20 per eV per atom."]}, "run_times": {"this_calculation": ["VASP, OFR2 single point, 4 runs (9 atoms): from 2.0 min (225 k-points, light settings) to 4.0 min (432 k-points) on 4 vCPUs, summing to 12 min.", "The learned potential PET-OMat, finite-difference Hessian to precondition DFT's relaxation, 2 runs (9 atoms): 6 to 12 s each on 4 vCPUs.", "VASP, OFR2 relaxation, 2 runs (9 atoms): 3.3 min (225 k-points, 3 steps) and 4.1 min (432 k-points, 4 steps) on 16 vCPUs.", "VASP, OFR2 single point with band energies (9 atoms, 396 k-points, bands at 98 k-points): 2.3 min on 16 vCPUs (Intel Xeon).", "Together these used 3.4 vCPU-hours."]}}